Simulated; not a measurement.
{"formula": "BaGaF5", "space_group": "P2_12_12_1", "property": "relaxed structure and formation energy", "method": {"name": "r²SCAN", "program": "dft", "known_error": "On oxides and halides in our tests, it missed measured formation enthalpies by 0.07 eV per atom and volumes by 1% on average. Its competing phases and elements may have used any of our builds. Put on one zero, their energies agreed within 0.13 meV per atom in nine of ten, but about one magnetic run in fifty ended in another state."}, "notes": ["A learned potential took the relaxation's first steps, and DFT finished it. No distortion of lower symmetry was looked for, except any that an order of spins or orbitals brings, so the crystal may be unstable against one.", "The hull is built from a list of measured and predicted phases of these elements, in the same method. Most of those were relaxed by a learned potential and then loosely by DFT, which in a few left the potential's cell as it was.", "A label such as F1 counts that element's sites, in the structure's order.", "The formation energy is relative to bcc Ba, α-Ga and F₂ molecules.", "The gap of a halide in r²SCAN is typically 25 to 35% too narrow, by our tests."], "caution": "Some of these results are doubtful; see the notes after them.", "values": {"formation_energy_eV_per_atom": -3.528, "energy_above_hull_meV_per_atom": 0, "cohesive_energy_eV_per_atom": 4.85, "band_gap_eV": 7.11, "gap_is_direct": true, "least_direct_gap_eV": 7.11, "density_g_per_cm3": 5.14, "volume_Å3_per_atom": 13.93, "magnetic_order": "none", "dimensions_of_bonding": 3, "is_polar": false, "nearest_neighbours_Å": {"Ga–F": 1.85, "Ba–F": 2.65}, "neighbours": {"Ba": "12 F at 2.65 to 3.18 Å [BaF₁₂ cuboctahedron]", "Ga": "6 F at 1.85 to 1.95 Å [GaF₆ octahedron, angles 86 to 94°]", "F1": "2 Ga at 1.93 and 1.95 Å (138° apart) and 1 Ba at 2.93 Å", "F2": "1 Ga at 1.85 Å and 2 Ba at 2.71 and 2.73 Å", "F3 and F5": "1 Ga at 1.86 to 1.89 Å and 3 Ba at 2.73 to 3.01 Å", "F4": "1 Ga at 1.88 Å and 3 Ba (1 at 2.65, 1 at 2.77 and 1 at 3.18 Å)"}, "shortest_distances_of_other_pairs_Å": {"Ba–Ga": 3.56, "Ga–Ga": 3.63}, "lowest_mixture_of_other_formulas": [{"formula": "GaF3", "space_group": "R-3c", "share_of_atoms": 0.571, "formation_energy_eV_per_atom": -2.903, "structure_is_from": "the Materials Project"}, {"formula": "BaF2", "space_group": "Fm-3m", "share_of_atoms": 0.429, "formation_energy_eV_per_atom": -4.183, "structure_is_from": "the Materials Project"}], "energy_above_that_mixture_meV_per_atom": -77}, "measured": ["Measured at an unlisted temperature: a = 4.978 Å, b = 5.660 Å and c = 13.930 Å (Revue de Chimie Minerale 15, 439, 1978; COD 1529817). The relaxed volume is 0.6% smaller. In the measured cell, the relaxed fractional coordinates put every atom within 0.10 Å of its measured place.", "Measured: volume 14.02 Å³/atom (diffraction)."], "structure": {"cell": {"a": 4.93, "b": 5.679, "c": 13.933}, "sites": [["Ba", "4a", 0.2243, 0.1561, 0.1586], ["Ga", "4a", 0.1802, 0.1428, 0.4152], ["F", "4a", 0.0158, 0.8619, 0.002], ["F", "4a", 0.0356, 0.8945, 0.4846], ["F", "4a", 0.1189, 0.648, 0.1701], ["F", "4a", 0.1612, 0.0731, 0.8295], ["F", "4a", 0.1905, 0.6018, 0.8447]], "relaxed_in": "r²SCAN", "before_relaxation": {"source": "a measured one from the Crystallography Open Database", "space_group": "P2_12_12_1", "cell": {"a": 4.978, "b": 5.66, "c": 13.93}, "sites": [["Ba", "4a", 0.2281, 0.158, 0.1575], ["Ga", "4a", 0.1853, 0.1459, 0.4144], ["F", "4a", 0.0191, 0.8572, 0.0019], ["F", "4a", 0.048, 0.8928, 0.4821], ["F", "4a", 0.1062, 0.6483, 0.1714], ["F", "4a", 0.1493, 0.0592, 0.8292], ["F", "4a", 0.191, 0.593, 0.8488]]}}, "notes_on_the_results": {"notes": ["Through its 12 F, Ba shares faces with 2 Ba and 3 Ga, edges with 4 Ba and 1 Ga, and corners with 4 Ba and 2 Ga. Through its 6 F, Ga shares faces with 3 Ba, an edge with 1 Ba, and corners with 2 Ba and 2 Ga (Ga–F–Ga 138°).", "Learned potentials relaxed some other structures of this formula and put them higher, and DFT didn't calculate them, so one may still be lower. The nearest is in space group P2_1, and is estimated to lie about 15 meV per atom higher.", "The relaxed crystal is itself among the listed phases, one from the Materials Project, and the Materials Project or the COD lists a sample in its space group.", "No moments survive from a start with parallel spins.", "The band gap is direct, at Γ. The valence bands are as high at the zone-boundary point k = (0, 0, 0.5), to within 0.01 eV. Here k is in the reciprocal axes of the conventional cell."]}, "run_times": {"relaxation_and_ground_state": ["r²SCAN single point (28 atoms, 24 k-points, spin-polarised): 31 s on 4 vCPUs (AMD EPYC).", "r²SCAN single point (28 atoms, 100 k-points): 15 s on 16 vCPUs (AMD EPYC).", "r²SCAN relaxation (28 atoms, 24 k-points, 5 steps): 17 s on 16 vCPUs (AMD EPYC).", "r²SCAN single point with band energies, 2 runs (28 atoms, 24 k-points): 15 s (bands at 20 k-points) and 37 s (bands at 76 k-points) on 16 vCPUs (AMD EPYC).", "Together these used 24 vCPU-minutes."]}}